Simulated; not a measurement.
{"formula": "Tl3CeDy2S6", "space_group": "C2/m", "property": "effective masses", "method": {"name": "r²SCAN+rVV10 without spin–orbit coupling or phonons, as the bare bands' conductivity masses, averaged over each edge's carriers at 300 K", "program": "Our DFT code and BoltzTraP2 26.3.1"}, "notes": ["A carrier's mass is the harmonic mean over directions.", "The distance to the next band is the least at one k-point, among the states within 0.1 eV of the edge.", "The masses are averaged over magnetic domains.", "Spin–orbit coupling on its heavy atoms can change the masses markedly.", "Real 4f levels, which are left out, can lie within the gap, and then take the place of a band edge.", "The moments are held in their order, which a real crystal may have lost at 300 K. Another order, even of nearly the same energy, can halve or double a heavy mass.", "Values are capped at 50 mₑ. A heavier mass is only rough, and the interpolation's noise can make it far too light.", "The remaining notes are on the crystal's structure and ground state.", "Dy is calculated as trivalent, with its 4f electrons held in the core, so their moment and levels are left out. Its PAW file is pslibrary's, regenerated with an added f projector that was set by agreement with VASP.", "r²SCAN leaves the 4f electron of trivalent Ce at the Fermi level, which can make an insulator a metal. A partly filled 4f shell has several states in r²SCAN, and a calculation can end in one that is up to 0.1 eV per atom above the lowest.", "The ground state leaves out spin–orbit coupling, which may narrow or close its gap.", "r²SCAN+rVV10 can choose the wrong magnetic order, or give one to a crystal that really has none."], "caution": "Some of these results are doubtful; see the notes after them.", "values": {"electron_mass_mₑ": 4.1, "electron_masses_by_direction_mₑ": {"at 8° from [101]": 2.4, "at 14° from [10−1]": 5.5, "along b": 8.5}, "electron_density_of_states_mass_mₑ": 5.8, "effective_density_of_conduction_states_at_300_K_per_cm3": 3.5e+20, "distance_to_the_next_conduction_band_of_its_spin_eV": 0.0, "hole_mass_mₑ": "over 50", "hole_masses_by_direction_mₑ": {"at 18° from the normal to the bc plane": "over 50", "across that direction": "over 50"}, "hole_density_of_states_mass_mₑ": 22, "effective_density_of_valence_states_at_300_K_per_cm3": 2.5e+21, "distance_to_the_next_valence_band_of_its_spin_eV": 0.92}, "structure": {"cell": {"a": 7.025, "b": 12.161, "c": 7.79, "beta": 107.47}, "sites": [["Tl", "2a", 0, 0, 0], ["Tl", "4g", 0, 0.335, 0], ["Ce", "2d", 0, 0.5, 0.5], ["Dy", "4h", 0, 0.1667, 0.5], ["S", "4i", 0.2228, 0, 0.7001], ["S", "8j", 0.2397, 0.3279, 0.7028]], "relaxed_in": "r²SCAN+rVV10", "starting_structure": "a calculated one from the Alexandria database"}, "ground_state": {"method": "r²SCAN+rVV10", "program": "our DFT code", "energy_above_hull_meV_per_atom": 4, "magnetic_order_without_the_4f_moments_of_Dy": "antiferromagnetic", "kind_of_order_is_decided_in_this_method": false}, "notes_on_the_results": {"notes": ["Holes: 730 mₑ at 18° from the normal to the bc plane and 1100 across that direction, with a harmonic mean of 940. Their density-of-states mass, with all bands and valleys, is 21.6 mₑ. At the edge's own wavevector, the next band of its spin lies 1.62 eV lower. Among the states within 0.1 eV of the edge, that vertical distance falls to about 0.92 eV.", "The gap of these bands, 0.90 eV, is well under HSE06's, 2.28, so their edges may be other states than the real ones, or have other shapes.", "The conduction band may be cerium's 4f, which r²SCAN misplaces.", "The magnetic cell is twice as large as the crystal's primitive cell. That folds the bands, so the next band can be the same one, brought from another wavevector.", "The remaining notes are on the crystal's structure and ground state.", "The magnetic order is undecided, since the states that were compared may fill their orbitals differently.", "A further run in VASP shows that spin–orbit coupling may open, close or invert a gap in the ground state.", "Beside the open 4f shell of trivalent Ce, the gap in r²SCAN+rVV10 usually opens at the 4f levels, and one of this size was typically a third of HSE06's in our tests."], "on_the_method": {"known_error": "We have no test on magnets or on bands as narrow as its electrons' and holes', whose masses depend strongly on the functional, and whose real carriers often hop as small polarons."}}, "run_times": {"this_property": ["Our DFT code, r²SCAN+rVV10 single point with band energies, 6 runs (24 atoms, 90 k-points, spin-polarised): from 39 s (bands at 46 k-points) to 3.9 min (bands at 320 k-points) on 16 vCPUs, summing to 15 min.", "BoltzTraP2, band interpolation and Boltzmann transport (24 atoms, 18 bands, 557 irreducible k-points): 8 s on 4 vCPUs (AMD EPYC).", "Together these used 4.0 vCPU-hours."]}}